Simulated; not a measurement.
{"formula": "CsF", "space_group": "Fm-3m", "property": "the elastic constants, and the bulk, shear and Young's moduli, in a hybrid", "method": {"name": "small strains in a hybrid, starting from the crystal as relaxed in r²SCANh", "program": "dft", "run_in": "r²SCANh", "as_run": ["The DFT code strained the relaxed crystal in r²SCANh. Its stresses are corrected for a coarse k-mesh by runs of r²SCAN."], "in_general": "The crystal is strained slightly along each independent direction, in the hybrid that relaxed it and its own magnetic order. Each cell's atoms are relaxed on a coarse k-mesh, and r²SCAN's change of stress on a fine one corrects for that, except in a magnetic or correlated insulator, or where a strain nearly closes r²SCAN's gap. The moduli are Hill's means at 0 K. The DFT code relaxes the crystal and each strained cell's atoms, and gives the stresses. Our own scripts combine them and fit the constants."}, "notes": ["The DFT code strained the relaxed crystal in r²SCANh. Its stresses are corrected for a coarse k-mesh by runs of r²SCAN."], "values": {"bulk_modulus_in_GPa": 26, "shear_modulus_in_GPa": 11, "Young's_modulus_in_GPa": 29}, "structure": {"cell": {"a": 6.001}, "sites": [["Cs", "4a", 0, 0, 0], ["F", "4b", 0.5, 0.5, 0.5]], "relaxed_in": "r²SCANh", "starting_structure": "a measured one from the Crystallography Open Database"}, "notes_on_the_results": {"notes": ["Elastic constants in GPa (atoms relaxed under strains of about 1%): C₁₁ = 51.7, C₁₂ = 13.6, C₄₄ = 7.3.", "A polycrystal, by Hill's mean: bulk modulus 26.3 GPa, shear modulus 10.8 GPa, Young's modulus 28.6 GPa, Poisson's ratio 0.32.", "Held at the hybrid's lattice and not its own, and with its atoms relaxed, r²SCAN gives a bulk modulus of 26.7 GPa and a shear modulus of 10.8 GPa."]}, "run_times": {"this_calculation": ["r²SCAN relaxation in a fixed cell for the elastic constants, 3 runs (2 atoms, 7×7×7 k-mesh, 1 step): 1 to 2 s each on 4 vCPUs (AMD EPYC), summing to 5 s.", "r²SCANh relaxation in a fixed cell for the elastic constants, 2 runs (2 atoms, 4×4×4 k-mesh, 1 step): 4 s each on 16 vCPUs (AMD EPYC).", "r²SCAN single point for the elastic constants, 4 runs (2 atoms): from 1 s (4×4×4 k-mesh) to 1 s (7×7×7 k-mesh) on 4 vCPUs (AMD EPYC), summing to 4 s.", "Together these used 2.7 vCPU-minutes."]}}